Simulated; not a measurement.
{"material": "amorphous B₀.₈Sc₀.₂O₁.₅ on Ge", "family": "amorphous insulators on silicon, germanium and other cubic channels", "design": {"channel": "Ge", "host": "B", "guest": "Sc", "share": 0.2, "nitrogen": 0}, "what": "one periodic stack of amorphous B₀.₈Sc₀.₂O₁.₅ and Ge(001), with two interfaces", "formula": "Sc12B48Ge88O106", "method": "A stack is periodic, with two abrupt interfaces on Ge(001), and has no native oxide, interlayer, hydrogen or fixed charge. The insulator has just enough extra anions to take the electrons of the faces' cut bonds. The insulator was melted and quenched between the faces by the learned potential PET-MAD, with every mass set to 25 u, under restraints that keep the channel whole, its back bonds free of anions, the anions apart and the film unpolarised. Then r²SCAN relaxed it for up to about eight steps at one k-point, with the channel's inner planes held, and lined up the two sides by the potentials at their atoms. The insulator's edges are medians over 6 cells of the glass alone, which PET-MAD quenched and r²SCAN relaxed. They are from PBE0 with 1/ε∞ of exact exchange, in one snapshot of PET-MAD's zero-point and 300 K vibrations. The channel's edges are HSE06's at r²SCAN's lattice, with the valence edge raised as spin–orbit coupling raises r²SCAN's. The code is our DFT code, but for the channel's lattice and spin–orbit shift and the glass's ε∞, which are VASP's.", "check_against_measurements": {"summary": "This method failed its check, against internal photoemission from one group on 12 channels and photoemission from seven groups on silicon. Between channels, a change in the insulator's conduction edge over the channel's valence edge was 0.68 eV off (root mean square), where 0.5 was allowed and predicting no change gives 0.70. A change of insulator was 0.69 eV off for electrons, against 0.64, and 0.87 for holes, against 0.92. Without silica, both were about twice as far off as predicting no change. Against internal photoemission, the conduction edges of insulators other than silica lay 0.5 eV too low on silicon, on average, and 0.5 eV too high on germanium. Barriers for holes were 0.7 eV too high on average, and Al₂O₃'s and HfO₂'s on silicon 0.9 to 2.3 eV too high. Nine of the alloy channels weren't compared, SiGe among them. The channel's gap, which the barrier for electrons subtracts, is unchecked, as are the density, the permittivity and the bonds.", "properties": {}}, "caveats": ["The potential feels no long-range field, and it sets where the ions near the interface end up, and so the interface's dipole. Melting eight pairs again in r²SCAN moved their mean barriers by up to 0.7 eV, and the standard errors leave that out.", "A stack has a gap if r²SCAN gives it over 0.3 eV at its one k-point. The others are averaged in, and the mean is unsound if they are the majority.", "By our own rule, a cell is partly crystallised if its cations' strongest Bragg peak is over half a perfect crystal's. Glassy ones have 0.15 to 0.4 of it, and some lie between.", "The hybrid's gaps of these glasses can miss those of real films by about 2 eV either way. Silica's is 9.9 eV against a measured 8.9 (Afanas'ev and Stesmans, 2000)."], "this_stack": {"electron_barrier_ev": 4.009, "hole_barrier_ev": 4.157, "r2scan_gap_at_one_k_point_ev": 0.834}, "mean_of_all_stacks": {"electron_barrier_ev": 4.499, "hole_barrier_ev": 3.667, "percent_with_a_gap": 80.0}, "partly_crystallised": false, "strongest_bragg_peak_of_the_cations": 0.145, "mean_atom_of_the_channel_faces": {"bonds_to_insulator_anions": 2.0, "bonds_to_insulator_cations": 0.0, "bonds_along_the_face": 0.0, "share_with_under_four_bonds": 0.0}, "largest_force_left_ev_angstrom": 0.306, "quench_ps": 15.0, "structure_from_learned_potential": {"lattice_angstrom": [[11.361, 0.0, 0.0], [0.0, 11.361, 0.0], [0.0, 0.0, 32.964]], "sites_fractional": [["Ge", 0.9902, 0.9932, 0.4293], ["Ge", 0.2722, 0.2669, 0.4279], ["Ge", 0.0386, 0.5367, 0.4338], ["Ge", 0.242, 0.7415, 0.4264], ["Ge", 0.5232, 0.0086, 0.4341], ["Ge", 0.7236, 0.2298, 0.4421], ["Ge", 0.5379, 0.5251, 0.433], ["Ge", 0.7412, 0.7375, 0.4298], ["Ge", 0.1277, 0.3816, 0.3892], ["Ge", 0.3805, 0.1176, 0.3896], ["Ge", 0.1208, 0.8725, 0.3859], ["Ge", 0.3852, 0.6219, 0.3893], ["Ge", 0.6333, 0.3728, 0.3916], ["Ge", 0.8621, 0.1295, 0.3919], ["Ge", 0.6304, 0.8774, 0.3876], ["Ge", 0.8835, 0.6239, 0.3897], ["Ge", 0.9975, 0.2507, 0.348], ["Ge", 0.2497, 0.0002, 0.3457], ["Ge", 0.9976, 0.7488, 0.3441], ["Ge", 0.2545, 0.5019, 0.3455], ["Ge", 0.5028, 0.2512, 0.347], ["Ge", 0.7515, 0.0033, 0.345], ["Ge", 0.5016, 0.7525, 0.3457], ["Ge", 0.7551, 0.4978, 0.3468], ["Ge", 0.125, 0.125, 0.3016], ["Ge", 0.375, 0.375, 0.3016], ["Ge", 0.125, 0.625, 0.3016], ["Ge", 0.375, 0.875, 0.3016], ["Ge", 0.625, 0.125, 0.3016], ["Ge", 0.875, 0.375, 0.3016], ["Ge", 0.625, 0.625, 0.3016], ["Ge", 0.875, 0.875, 0.3016], ["Ge", 0.0, 0.0, 0.2585], ["Ge", 0.25, 0.25, 0.2585], ["Ge", 0.0, 0.5, 0.2585], ["Ge", 0.25, 0.75, 0.2585], ["Ge", 0.5, 0.0, 0.2585], ["Ge", 0.75, 0.25, 0.2585], ["Ge", 0.5, 0.5, 0.2585], ["Ge", 0.75, 0.75, 0.2585], ["Ge", 0.125, 0.375, 0.2154], ["Ge", 0.375, 0.125, 0.2154], ["Ge", 0.125, 0.875, 0.2154], ["Ge", 0.375, 0.625, 0.2154], ["Ge", 0.625, 0.375, 0.2154], ["Ge", 0.875, 0.125, 0.2154], ["Ge", 0.625, 0.875, 0.2154], ["Ge", 0.875, 0.625, 0.2154], ["Ge", 0.0, 0.25, 0.1723], ["Ge", 0.25, 0.0, 0.1723], ["Ge", 0.0, 0.75, 0.1723], ["Ge", 0.25, 0.5, 0.1723], ["Ge", 0.5, 0.25, 0.1723], ["Ge", 0.75, 0.0, 0.1723], ["Ge", 0.5, 0.75, 0.1723], ["Ge", 0.75, 0.5, 0.1723], ["Ge", 0.125, 0.125, 0.1292], ["Ge", 0.375, 0.375, 0.1292], ["Ge", 0.125, 0.625, 0.1292], ["Ge", 0.375, 0.875, 0.1292], ["Ge", 0.625, 0.125, 0.1292], ["Ge", 0.875, 0.375, 0.1292], ["Ge", 0.625, 0.625, 0.1292], ["Ge", 0.875, 0.875, 0.1292], ["Ge", 0.9956, 0.0038, 0.09], ["Ge", 0.2512, 0.2509, 0.0843], ["Ge", 0.0071, 0.4872, 0.0836], ["Ge", 0.259, 0.7419, 0.0868], ["Ge", 0.5041, 0.9965, 0.0845], ["Ge", 0.7534, 0.2491, 0.0836], ["Ge", 0.5055, 0.4961, 0.0852], ["Ge", 0.7517, 0.7469, 0.0861], ["Ge", 0.1296, 0.3638, 0.0343], ["Ge", 0.3835, 0.1279, 0.0434], ["Ge", 0.1311, 0.8818, 0.0549], ["Ge", 0.38, 0.6156, 0.0406], ["Ge", 0.6335, 0.3774, 0.0399], ["Ge", 0.879, 0.1169, 0.0423], ["Ge", 0.6299, 0.8713, 0.0406], ["Ge", 0.8754, 0.613, 0.0451], ["Ge", 0.0236, 0.2003, 0.9955], ["Ge", 0.2353, 0.009, 0.01], ["Ge", 0.0033, 0.7595, 0.0174], ["Ge", 0.2942, 0.4613, 0.9943], ["Ge", 0.5033, 0.2546, 0.9987], ["Ge", 0.7876, 0.965, 0.9978], ["Ge", 0.5176, 0.7321, 0.9984], ["Ge", 0.7331, 0.5276, 0.9957], ["Sc", 0.9139, 0.1601, 0.8262], ["O", 0.3171, 0.5895, 0.6948], ["O", 0.8294, 0.7446, 0.6642], ["O", 0.5715, 0.0328, 0.7277], ["B", 0.6344, 0.2196, 0.8167], ["O", 0.7941, 0.7886, 0.4768], ["O", 0.3651, 0.2759, 0.6404], ["O", 0.4816, 0.5916, 0.5523], ["B", 0.2013, 0.6737, 0.6055], ["O", 0.2271, 0.1035, 0.7708], ["O", 0.8926, 0.9166, 0.7254], ["O", 0.9101, 0.6414, 0.7774], ["Sc", 0.5804, 0.7296, 0.8005], ["B", 0.8374, 0.7177, 0.8845], ["Sc", 0.6855, 0.3762, 0.6309], ["B", 0.0084, 0.0773, 0.5406], ["B", 0.3363, 0.1363, 0.7837], ["O", 0.9997, 0.2924, 0.8063], ["O", 0.3287, 0.955, 0.6433], ["O", 0.3969, 0.999, 0.9329], ["O", 0.579, 0.8992, 0.7836], ["B", 0.1451, 0.8592, 0.8466], ["O", 0.8117, 0.5476, 0.7251], ["O", 0.467, 0.6889, 0.7586], ["O", 0.8277, 0.6384, 0.6001], ["O", 0.8852, 0.6064, 0.8768], ["O", 0.6888, 0.0856, 0.9063], ["O", 0.5674, 0.4399, 0.5936], ["O", 0.5846, 0.1695, 0.9627], ["B", 0.4358, 0.3768, 0.4825], ["O", 0.7103, 0.4374, 0.8651], ["O", 0.2583, 0.8866, 0.8594], ["B", 0.9675, 0.8772, 0.564], ["Sc", 0.9284, 0.4762, 0.9151], ["O", 0.0995, 0.5967, 0.9155], ["O", 0.2469, 0.3993, 0.6786], ["Sc", 0.2832, 0.2374, 0.5432], ["O", 0.2027, 0.5547, 0.5999], ["O", 0.0234, 0.1783, 0.8819], ["O", 0.4141, 0.3083, 0.5141], ["O", 0.3095, 0.8416, 0.4604], ["O", 0.5601, 0.777, 0.5666], ["O", 0.7619, 0.2127, 0.6093], ["O", 0.5295, 0.2549, 0.8328], ["B", 0.8032, 0.6503, 0.6405], ["B", 0.4914, 0.7077, 0.5421], ["O", 0.1649, 0.3143, 0.85], ["Sc", 0.8674, 0.7388, 0.7267], ["O", 0.0581, 0.9382, 0.8616], ["O", 0.6521, 0.6145, 0.8414], ["Sc", 0.649, 0.5853, 0.9056], ["O", 0.4519, 0.4464, 0.6706], ["O", 0.5242, 0.1431, 0.6487], ["B", 0.3944, 0.0508, 0.5724], ["O", 0.7715, 0.2739, 0.489], ["B", 0.958, 0.9939, 0.7489], ["Sc", 0.8371, 0.2847, 0.5448], ["B", 0.5472, 0.1213, 0.7566], ["O", 0.8226, 0.9721, 0.9454], ["O", 0.7619, 0.4913, 0.7957], ["O", 0.4895, 0.9292, 0.4792], ["B", 0.1791, 0.4801, 0.5678], ["B", 0.0996, 0.2758, 0.8806], ["O", 0.9903, 0.8414, 0.6019], ["O", 0.9881, 0.5301, 0.9705], ["O", 0.3088, 0.8905, 0.9846], ["O", 0.1139, 0.5213, 0.5351], ["O", 0.2364, 0.7563, 0.5788], ["O", 0.2779, 0.6294, 0.883], ["O", 0.7376, 0.2383, 0.8382], ["B", 0.7098, 0.5127, 0.8314], ["O", 0.8794, 0.8423, 0.0038], ["Sc", 0.0043, 0.6423, 0.8265], ["O", 0.5823, 0.8989, 0.6239], ["O", 0.6873, 0.5669, 0.553], ["O", 0.4218, 0.743, 0.85], ["B", 0.4102, 0.8388, 0.484], ["B", 0.7558, 0.4893, 0.6946], ["O", 0.9303, 0.2096, 0.9521], ["B", 0.7875, 0.0198, 0.9101], ["O", 0.1337, 0.0945, 0.9809], ["O", 0.4793, 0.5939, 0.8984], ["Sc", 0.4985, 0.9776, 0.6658], ["O", 0.7167, 0.6891, 0.7647], ["O", 0.4489, 0.142, 0.8861], ["O", 0.9839, 0.3583, 0.5349], ["O", 0.6562, 0.2884, 0.908], ["O", 0.2225, 0.2287, 0.4787], ["O", 0.3482, 0.1478, 0.8247], ["O", 0.9816, 0.4844, 0.4793], ["O", 0.1144, 0.5605, 0.6886], ["O", 0.47, 0.9622, 0.5671], ["B", 0.3729, 0.8542, 0.8572], ["O", 0.3788, 0.3701, 0.4443], ["B", 0.4439, 0.1962, 0.6257], ["B", 0.2244, 0.5145, 0.6873], ["B", 0.4301, 0.5577, 0.6854], ["O", 0.9463, 0.937, 0.4773], ["O", 0.3998, 0.3554, 0.9774], ["B", 0.8099, 0.1202, 0.6239], ["O", 0.2755, 0.5339, 0.9477], ["O", 0.4268, 0.7477, 0.5097], ["O", 0.0686, 0.4848, 0.8261], ["O", 0.615, 0.6239, 0.9767], ["O", 0.905, 0.8003, 0.8633], ["O", 0.6344, 0.6393, 0.4481], ["B", 0.7934, 0.5845, 0.7682], ["B", 0.1288, 0.1526, 0.4815], ["O", 0.8875, 0.8358, 0.5372], ["O", 0.7151, 0.3796, 0.6915], ["O", 0.6179, 0.1178, 0.4541], ["O", 0.4763, 0.8112, 0.9533], ["B", 0.183, 0.0488, 0.737], ["O", 0.0949, 0.142, 0.5205], ["B", 0.0285, 0.4537, 0.5169], ["O", 0.1411, 0.6449, 0.4509], ["O", 0.4317, 0.1534, 0.7586], ["B", 0.9429, 0.9143, 0.8677], ["O", 0.5158, 0.6404, 0.6902], ["O", 0.0605, 0.3406, 0.9145], ["B", 0.3943, 0.8991, 0.9558], ["O", 0.0491, 0.9658, 0.5519], ["O", 0.1642, 0.7182, 0.6431], ["B", 0.8763, 0.8543, 0.4959], ["O", 0.5198, 0.4637, 0.482], ["O", 0.9218, 0.0408, 0.7844], ["Sc", 0.1875, 0.9125, 0.5947], ["B", 0.3562, 0.3732, 0.6633], ["B", 0.5767, 0.5281, 0.5662], ["O", 0.747, 0.55, 0.6568], ["B", 0.0573, 0.6148, 0.9555], ["B", 0.2215, 0.5822, 0.9151], ["B", 0.7785, 0.5441, 0.5789], ["O", 0.0859, 0.7182, 0.9736], ["O", 0.0908, 0.1039, 0.4468], ["O", 0.8556, 0.0342, 0.6417], ["O", 0.861, 0.0046, 0.8757], ["O", 0.2787, 0.0451, 0.5621], ["O", 0.2167, 0.3679, 0.5698], ["O", 0.1255, 0.9726, 0.6516], ["B", 0.566, 0.9189, 0.7447], ["O", 0.4255, 0.1661, 0.5847], ["O", 0.7692, 0.4904, 0.9454], ["B", 0.9576, 0.2493, 0.9131], ["O", 0.7436, 0.7357, 0.9073], ["O", 0.8074, 0.4289, 0.5872], ["O", 0.9065, 0.1205, 0.552], ["B", 0.6406, 0.1833, 0.9257], ["O", 0.1202, 0.7697, 0.8226], ["B", 0.5408, 0.88, 0.5863], ["B", 0.1037, 0.6765, 0.6765], ["B", 0.3967, 0.6495, 0.878], ["Sc", 0.9601, 0.8908, 0.66], ["B", 0.738, 0.3168, 0.8765], ["B", 0.2353, 0.9821, 0.6681], ["B", 0.0762, 0.3682, 0.824], ["B", 0.4322, 0.0257, 0.8946], ["O", 0.454, 0.9401, 0.8663], ["O", 0.5378, 0.8388, 0.7134], ["O", 0.2621, 0.0186, 0.7069], ["O", 0.0332, 0.7525, 0.6965], ["O", 0.0684, 0.0205, 0.7323], ["O", 0.8627, 0.3136, 0.8917], ["B", 0.4422, 0.183, 0.847], ["O", 0.6378, 0.1612, 0.7802], ["B", 0.505, 0.7183, 0.722]]}, "structure_after_r2scan": {"lattice_angstrom": [[11.361, 0.0, 0.0], [0.0, 11.361, 0.0], [0.0, 0.0, 32.964]], "sites_fractional": [["Ge", 0.9935, 0.0007, 0.4277], ["Ge", 0.2676, 0.2647, 0.4313], ["Ge", 0.035, 0.5381, 0.4294], ["Ge", 0.2355, 0.7439, 0.4235], ["Ge", 0.5218, 0.0122, 0.4311], ["Ge", 0.7179, 0.237, 0.4396], ["Ge", 0.5341, 0.5301, 0.4292], ["Ge", 0.7407, 0.7405, 0.4259], ["Ge", 0.1292, 0.3795, 0.3897], ["Ge", 0.3745, 0.1196, 0.3907], ["Ge", 0.1161, 0.8752, 0.3843], ["Ge", 0.3809, 0.6259, 0.3882], ["Ge", 0.6276, 0.3754, 0.3898], ["Ge", 0.8634, 0.1347, 0.392], ["Ge", 0.6296, 0.881, 0.3857], ["Ge", 0.8812, 0.6255, 0.3869], ["Ge", 0.9987, 0.252, 0.3472], ["Ge", 0.2493, 0.001, 0.345], ["Ge", 0.9968, 0.7495, 0.3423], ["Ge", 0.2542, 0.5009, 0.345], ["Ge", 0.4991, 0.25, 0.3464], ["Ge", 0.754, 0.0062, 0.3443], ["Ge", 0.5012, 0.7529, 0.3445], ["Ge", 0.7529, 0.497, 0.3452], ["Ge", 0.125, 0.125, 0.3016], ["Ge", 0.375, 0.375, 0.3016], ["Ge", 0.125, 0.625, 0.3016], ["Ge", 0.375, 0.875, 0.3016], ["Ge", 0.625, 0.125, 0.3016], ["Ge", 0.875, 0.375, 0.3016], ["Ge", 0.625, 0.625, 0.3016], ["Ge", 0.875, 0.875, 0.3016], ["Ge", 0.0, 0.0, 0.2585], ["Ge", 0.25, 0.25, 0.2585], ["Ge", 0.0, 0.5, 0.2585], ["Ge", 0.25, 0.75, 0.2585], ["Ge", 0.5, 0.0, 0.2585], ["Ge", 0.75, 0.25, 0.2585], ["Ge", 0.5, 0.5, 0.2585], ["Ge", 0.75, 0.75, 0.2585], ["Ge", 0.125, 0.375, 0.2154], ["Ge", 0.375, 0.125, 0.2154], ["Ge", 0.125, 0.875, 0.2154], ["Ge", 0.375, 0.625, 0.2154], ["Ge", 0.625, 0.375, 0.2154], ["Ge", 0.875, 0.125, 0.2154], ["Ge", 0.625, 0.875, 0.2154], ["Ge", 0.875, 0.625, 0.2154], ["Ge", 0.0, 0.25, 0.1723], ["Ge", 0.25, 0.0, 0.1723], ["Ge", 0.0, 0.75, 0.1723], ["Ge", 0.25, 0.5, 0.1723], ["Ge", 0.5, 0.25, 0.1723], ["Ge", 0.75, 0.0, 0.1723], ["Ge", 0.5, 0.75, 0.1723], ["Ge", 0.75, 0.5, 0.1723], ["Ge", 0.125, 0.125, 0.1292], ["Ge", 0.375, 0.375, 0.1292], ["Ge", 0.125, 0.625, 0.1292], ["Ge", 0.375, 0.875, 0.1292], ["Ge", 0.625, 0.125, 0.1292], ["Ge", 0.875, 0.375, 0.1292], ["Ge", 0.625, 0.625, 0.1292], ["Ge", 0.875, 0.875, 0.1292], ["Ge", 0.9935, 0.0058, 0.0896], ["Ge", 0.248, 0.2518, 0.0837], ["Ge", 0.0012, 0.4924, 0.0821], ["Ge", 0.2541, 0.7456, 0.0869], ["Ge", 0.5018, 0.9986, 0.0847], ["Ge", 0.751, 0.2505, 0.0841], ["Ge", 0.5009, 0.4998, 0.0853], ["Ge", 0.7504, 0.7464, 0.0876], ["Ge", 0.1214, 0.3642, 0.0328], ["Ge", 0.378, 0.1266, 0.0418], ["Ge", 0.1244, 0.8815, 0.0531], ["Ge", 0.3724, 0.6193, 0.0405], ["Ge", 0.6268, 0.3774, 0.0407], ["Ge", 0.8728, 0.1171, 0.0414], ["Ge", 0.6275, 0.8661, 0.0429], ["Ge", 0.8681, 0.6213, 0.0427], ["Ge", 0.0138, 0.1975, 0.9922], ["Ge", 0.2262, 0.0105, 0.0079], ["Ge", 0.9935, 0.7684, 0.013], ["Ge", 0.2859, 0.4668, 0.9948], ["Ge", 0.4943, 0.2603, 0.9987], ["Ge", 0.7826, 0.956, 0.0013], ["Ge", 0.5122, 0.733, 0.9998], ["Ge", 0.7225, 0.5265, 0.9964], ["Sc", 0.8852, 0.1918, 0.8236], ["O", 0.28, 0.5983, 0.6888], ["O", 0.7901, 0.7752, 0.6652], ["O", 0.5323, 0.0418, 0.7276], ["B", 0.6035, 0.2353, 0.8145], ["O", 0.7924, 0.7879, 0.4735], ["O", 0.3399, 0.3054, 0.6202], ["O", 0.45, 0.5965, 0.5483], ["B", 0.1648, 0.7156, 0.597], ["O", 0.1935, 0.1235, 0.7733], ["O", 0.8633, 0.9398, 0.726], ["O", 0.8955, 0.6642, 0.7756], ["Sc", 0.5591, 0.7395, 0.8009], ["B", 0.8393, 0.7087, 0.8826], ["Sc", 0.6521, 0.4051, 0.6321], ["B", 0.9692, 0.1131, 0.5389], ["B", 0.305, 0.1485, 0.7861], ["O", 0.9794, 0.3168, 0.803], ["O", 0.2831, 0.9828, 0.6429], ["O", 0.4023, 0.0039, 0.9352], ["O", 0.5384, 0.907, 0.7827], ["B", 0.1328, 0.8635, 0.8556], ["O", 0.7911, 0.5707, 0.7246], ["O", 0.4502, 0.6877, 0.7586], ["O", 0.7893, 0.6688, 0.6014], ["O", 0.8937, 0.604, 0.8707], ["O", 0.6914, 0.1142, 0.9033], ["O", 0.5387, 0.4476, 0.5893], ["O", 0.5751, 0.1841, 0.9604], ["B", 0.4347, 0.3864, 0.4815], ["O", 0.7044, 0.4554, 0.865], ["O", 0.2469, 0.8883, 0.8683], ["B", 0.934, 0.9106, 0.5622], ["Sc", 0.9056, 0.4777, 0.9141], ["O", 0.0901, 0.5866, 0.9167], ["O", 0.2091, 0.4255, 0.6567], ["Sc", 0.2845, 0.2785, 0.548], ["O", 0.176, 0.598, 0.5912], ["O", 0.0043, 0.1853, 0.8755], ["O", 0.4153, 0.3236, 0.5149], ["O", 0.3036, 0.8529, 0.4546], ["O", 0.5053, 0.7836, 0.5702], ["O", 0.7159, 0.2398, 0.6106], ["O", 0.4988, 0.2663, 0.8315], ["B", 0.7649, 0.6801, 0.6417], ["B", 0.4568, 0.7144, 0.5404], ["O", 0.1445, 0.3316, 0.8471], ["Sc", 0.845, 0.7616, 0.7263], ["O", 0.0471, 0.9265, 0.8777], ["O", 0.6437, 0.6347, 0.8432], ["Sc", 0.6331, 0.5877, 0.908], ["O", 0.417, 0.4631, 0.6608], ["O", 0.4684, 0.1692, 0.6541], ["B", 0.3537, 0.0654, 0.5708], ["O", 0.7501, 0.2914, 0.4871], ["B", 0.9256, 0.0174, 0.7503], ["Sc", 0.8002, 0.3159, 0.5442], ["B", 0.5125, 0.1314, 0.7567], ["O", 0.7268, 0.9708, 0.9524], ["O", 0.7494, 0.5136, 0.7956], ["O", 0.4857, 0.9324, 0.476], ["B", 0.1494, 0.5229, 0.5595], ["B", 0.0772, 0.2849, 0.8759], ["O", 0.9518, 0.8793, 0.6009], ["O", 0.9667, 0.5292, 0.9692], ["O", 0.297, 0.8912, 0.9819], ["O", 0.0732, 0.5586, 0.5295], ["O", 0.1871, 0.8009, 0.57], ["O", 0.2626, 0.6279, 0.8818], ["O", 0.7082, 0.2604, 0.8339], ["B", 0.7009, 0.5342, 0.832], ["O", 0.9043, 0.8686, 0.986], ["Sc", 0.0044, 0.6541, 0.8214], ["O", 0.5229, 0.9312, 0.6203], ["O", 0.6557, 0.5898, 0.5533], ["O", 0.4055, 0.748, 0.8505], ["B", 0.4007, 0.8471, 0.4796], ["B", 0.7254, 0.5162, 0.6955], ["O", 0.9186, 0.2013, 0.9481], ["B", 0.7589, 0.0228, 0.9172], ["O", 0.1277, 0.0967, 0.9777], ["O", 0.465, 0.5949, 0.8966], ["Sc", 0.4506, 0.9984, 0.6668], ["O", 0.6986, 0.7103, 0.7655], ["O", 0.4367, 0.146, 0.8858], ["O", 0.943, 0.3976, 0.5362], ["O", 0.6291, 0.3059, 0.9039], ["O", 0.2154, 0.2332, 0.4834], ["O", 0.3215, 0.1524, 0.8271], ["O", 0.9648, 0.4824, 0.4724], ["O", 0.0797, 0.586, 0.6742], ["O", 0.3948, 0.9562, 0.5634], ["B", 0.36, 0.8584, 0.8608], ["O", 0.3765, 0.3694, 0.4443], ["B", 0.4168, 0.2104, 0.621], ["B", 0.1873, 0.5346, 0.6731], ["B", 0.3939, 0.5692, 0.68], ["O", 0.9356, 0.9453, 0.4739], ["O", 0.3906, 0.3608, 0.9779], ["B", 0.7668, 0.1483, 0.6244], ["O", 0.2724, 0.5368, 0.9471], ["O", 0.4104, 0.7538, 0.5049], ["O", 0.0791, 0.5023, 0.8122], ["O", 0.6053, 0.6234, 0.9767], ["O", 0.8871, 0.804, 0.8617], ["O", 0.6296, 0.6457, 0.4428], ["B", 0.7777, 0.6072, 0.7681], ["B", 0.1158, 0.1628, 0.4822], ["O", 0.8627, 0.8596, 0.5345], ["O", 0.6812, 0.408, 0.6929], ["O", 0.616, 0.1213, 0.4508], ["O", 0.4714, 0.812, 0.9547], ["B", 0.1482, 0.0756, 0.7385], ["O", 0.0408, 0.1747, 0.5132], ["B", 0.9951, 0.4786, 0.5131], ["O", 0.1372, 0.6445, 0.4479], ["O", 0.3976, 0.164, 0.7599], ["B", 0.929, 0.9079, 0.8783], ["O", 0.4785, 0.6498, 0.6883], ["O", 0.0372, 0.3429, 0.911], ["B", 0.3906, 0.901, 0.9565], ["O", 0.0126, 0.002, 0.5504], ["O", 0.1334, 0.7573, 0.6359], ["B", 0.8641, 0.8649, 0.4926], ["O", 0.5166, 0.4742, 0.479], ["O", 0.8893, 0.0599, 0.7864], ["Sc", 0.1464, 0.9507, 0.5945], ["B", 0.3222, 0.3984, 0.6464], ["B", 0.547, 0.5392, 0.5634], ["O", 0.7092, 0.5799, 0.6583], ["B", 0.0479, 0.6055, 0.9564], ["B", 0.2119, 0.5804, 0.9153], ["B", 0.745, 0.5717, 0.5806], ["O", 0.0871, 0.7035, 0.9757], ["O", 0.1037, 0.0993, 0.4476], ["O", 0.812, 0.062, 0.6421], ["O", 0.8525, 0.9917, 0.8927], ["O", 0.2386, 0.0941, 0.5649], ["O", 0.1964, 0.4144, 0.5589], ["O", 0.0824, 0.0083, 0.6524], ["B", 0.5234, 0.927, 0.744], ["O", 0.4266, 0.1584, 0.5825], ["O", 0.7514, 0.4813, 0.946], ["B", 0.9392, 0.2485, 0.9097], ["O", 0.7586, 0.7134, 0.9115], ["O", 0.7751, 0.4583, 0.5902], ["O", 0.8708, 0.1554, 0.5545], ["B", 0.6279, 0.2014, 0.9235], ["O", 0.1094, 0.791, 0.8251], ["B", 0.4788, 0.892, 0.5848], ["B", 0.0717, 0.7061, 0.6679], ["B", 0.3807, 0.6509, 0.8773], ["Sc", 0.92, 0.9214, 0.6592], ["B", 0.7156, 0.3303, 0.874], ["B", 0.1924, 0.0135, 0.6685], ["B", 0.0663, 0.3873, 0.8178], ["B", 0.4257, 0.0303, 0.896], ["O", 0.4429, 0.9439, 0.8675], ["O", 0.4905, 0.8483, 0.7128], ["O", 0.2247, 0.0487, 0.707], ["O", 0.0032, 0.7766, 0.6908], ["O", 0.0335, 0.0508, 0.7335], ["O", 0.8413, 0.3122, 0.8883], ["B", 0.4187, 0.1893, 0.8476], ["O", 0.6058, 0.1736, 0.7784], ["B", 0.471, 0.7247, 0.7212]]}, "definitions": "The barrier for holes is the channel's valence edge less the insulator's, and that for electrons is the insulator's conduction edge less the channel's. By our own rule, the glass's valence edge passes over one filled level for every 20 anions, which in oxides usually puts it 0.2 to 0.7 eV under the highest, and with nitrogen can put it further. Its conduction edge passes over up to as many empty levels that are spread over fewer than ten atoms.", "run_times": ["r²SCAN and HSE06 on the channel's crystal in our DFT code (8 atoms): 44 s on 16 vCPUs (Intel Xeon).", "melt, quench and vibrations of the glass with PET-MAD, 6 runs (125 atoms): 2,431 to 2,560 s each on 4 vCPUs (AMD EPYC).", "r²SCAN relaxation of the glass in our DFT code, 6 runs (125 atoms): 290 to 943 s each on 16 vCPUs (AMD EPYC).", "levels of the glass in our DFT code, once with HSE06 and twice with dielectric-dependent PBE0, 6 runs (125 atoms): 259 to 428 s each on 16 vCPUs (AMD EPYC, Intel Xeon).", "melt and quench of the insulator on the channel with PET-MAD, 10 runs (254 atoms): 659 to 2,481 s each on 16 vCPUs (AMD EPYC, Intel Xeon).", "r²SCAN relaxation of the stack in our DFT code, 10 runs (254 atoms): 330 to 753 s each on 16 vCPUs (AMD EPYC, Intel Xeon)."]}